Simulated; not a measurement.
{"formula": "ZrB12", "space_group": "Fm-3m", "property": "relaxed structure and ground state", "method": {"name": "HSEsol", "program": "dft", "in_general": "The crystal is relaxed with density functional theory in a plane-wave PAW code, using HSEsol, a hybrid of PBEsol with a quarter of exact exchange at short range, with spin. DFT starts from a learned potential's guess (PET-MAD or PET-OMat) where that lies near the starting structure, and from the starting structure too where the guess goes far. A few collinear magnetic orders are tried wherever a moment survives, and the relaxation keeps the starting symmetry unless such an order lowers it. All this is at 0 K, for perfectly ordered crystals, without zero-point energy, spin–orbit coupling, a Hubbard U or long-range dispersion forces. Here r²SCAN relaxes each crystal first and searches its magnetic orders. HSEsol then relaxes it again on a coarser k-mesh, and its energy is corrected to the usual mesh by the change that r²SCAN shows between the two. In HSE06, where we tested it, that leaves an error of about 2 meV per atom in an insulator, and up to 20 in a metal. Where both functionals give a crystal no moments and a gap of over 0.15 eV, and r²SCAN shows that the coarser mesh displaces its structure, that is corrected in the same way.", "caveats": ["HSEsol keeps HSE06's screening length, which HSE06's authors chose partly by its agreement with 13 solids' measured band gaps."]}, "notes": ["HSEsol began from r²SCAN's result, and ran on a coarser k-mesh. Its energy is corrected to the usual mesh by the change that r²SCAN shows between the two, which in a metal leaves it uncertain by 5 to 20 meV per atom."], "values": {"volume_Å3_per_atom": 7.62, "density_g_per_cm3": 3.7, "formation_energy_eV_per_atom": -0.225, "band_gap_eV": 0.0, "magnetic_order": "none"}, "structure": {"cell": {"a": 7.344}, "sites": [["Zr", "4a", 0, 0, 0], ["B", "48i", 0.5, 0.1697, 0.1697]], "relaxed_in": "HSEsol", "starting_structure": "a measured one from the Crystallography Open Database", "before_relaxation": {"space_group": "Fm-3m", "cell": {"a": 7.408}, "sites": [["Zr", "4a", 0, 0, 0], ["B", "48i", 0.5, 0.1698, 0.1698]]}}, "measured": ["Measured at 293 K: a = 7.408 Å (Zeitschrift für Kristallographie - New Crystal Structures 217, 301, 2002; COD 8100741). The relaxed volume is 2.6% smaller. In the measured cell, the relaxed fractional coordinates put every atom within 0.01 Å of its measured place."], "notes_on_the_results": {"notes": ["Relaxed ZrB₁₂: space group Fm-3m, 13 atoms in the primitive cell, 7.62 Å³ per atom, 3.70 g/cm³", "Neighbours: Zr has 24 B at 2.73 Å. B has 5 B (1 at 1.67 and 4 at 1.76 Å) and 2 Zr at 2.73 Å.", "Formation energy: −0.225 eV per atom, from ω-Zr (space group P6/mmm; HSEsol puts this form 12 meV per atom lower than hcp Zr) and α-rhombohedral B (space group R-3m).", "Magnetism: no moments.", "r²SCAN had relaxed the crystal to 7.77 Å³ per atom.", "Band gap (HSEsol): none, so it is a metal."]}, "run_times": {"this_calculation": ["r²SCAN single point, 6 runs (13 atoms): from 3 s (5×5×5 k-mesh) to 10 s (1,024 k-points) on 4 vCPUs, summing to 34 s.", "r²SCAN relaxation (13 atoms, 7×7×7 k-mesh, 5 steps): 6 s on 4 vCPUs (AMD EPYC).", "HSEsol relaxation (13 atoms, 5×5×5 k-mesh, 4 steps): 35 s on 16 vCPUs (AMD EPYC).", "Together these used 12 vCPU-minutes."]}}